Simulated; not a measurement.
{"formula": "K2ZnSiSe4", "space_group": "Fddd", "property": "orbital make-up of the electronic states", "method": {"name": "r²SCAN+rVV10, with Löwdin's projections of the states", "program": "our DFT code", "known_error": "In our tests on 61 crystals, our DFT code and VASP agreed within 0.05 eV on a centre and 1 point on a share nine times in ten, but another choice of orbitals often changes a share by 10 to 60% of itself, and typically moves a centre by 0.1 eV, or by 0.3 for an early metal's d and 0.7 for a metal's p."}, "notes": ["Our DFT code projects the states on free atoms' orbitals, made orthogonal by Löwdin's method, and our own script averages over energy, so counts and shares are approximate.", "A shell's centre is the mean energy of the middle 80% of its filled states, over all its element's atoms, and its marks are the means around their 10% and 90% points. Its count includes its share of the bonds, so a formally empty shell has one too.", "In our tests against measurement (in arXiv:1505.05245 and arXiv:2007.11150), r²SCAN put the d states of Zn and Cd 1.6 to 3.2 eV too high.", "Energies are from the valence-band top, and states are counted down to −17 eV. A shell may have gaps between its marks, so its centre is a mean and needn't be a level. Weight in a distant band can pull a mark far out, and the centre too.", "The shares of the highest filled and the lowest empty state are means over any states that are degenerate with them. Those within 0.3 eV can differ, since a flatter band nearby can outweigh that state.", "These states are calculated without spin–orbit coupling, which would split Se 4p.", "The remaining notes are on the crystal's structure and ground state.", "The gap in r²SCAN+rVV10 is typically 20 to 30% too narrow, by our tests."], "caution": "Some of these results are doubtful; see the notes after them.", "values": {"filled_shells": {"K 3p": {"electrons_per_atom": 6.0, "centre_eV": -13.43, "lower_mark_eV": -13.6, "upper_mark_eV": -13.3}, "Zn 3d": {"electrons_per_atom": 10.0, "centre_eV": -6.26, "lower_mark_eV": -6.5, "upper_mark_eV": -5.8}, "Si 3p": {"electrons_per_atom": 2.4, "centre_eV": null, "lower_mark_eV": null, "upper_mark_eV": -2.6}, "Se 4p": {"electrons_per_atom": 4.9, "centre_eV": -1.85, "lower_mark_eV": -4.7, "upper_mark_eV": -0.4}}, "shares_within_0.3_eV_of_the_valence_band_top_percent": {"Se 4p": 96, "Zn 3d": 1, "the rest": 2}, "shares_within_0.3_eV_of_the_conduction_band_bottom_percent": {"Se 4p": 31, "Si 3p": 4, "the rest": 64}, "shares_of_the_highest_filled_state_percent": {"Se 4p": 98, "the rest": 2}, "shares_of_the_lowest_empty_state_percent": {"Se 4p": 18, "Si 3p": 7, "the rest": 76}}, "structure": {"origin_choice": 2, "cell": {"a": 6.023, "b": 13.305, "c": 22.463}, "sites": [["K", "16g", 0.125, 0.125, 0.4412], ["Zn", "8a", 0.125, 0.125, 0.125], ["Si", "8b", 0.125, 0.125, 0.625], ["Se", "32h", 0.1002, 0.278, 0.933]], "relaxed_in": "r²SCAN+rVV10", "starting_structure": "a calculated one from the Alexandria database"}, "ground_state": {"method": "r²SCAN+rVV10", "program": "our DFT code", "energy_above_hull_meV_per_atom": 6, "magnetic_order": "none"}, "notes_on_the_results": {"notes": ["Part of Si 3p lies far down, among the s bands, which pull its lower mark down to −12.4 eV, and can pull its centre too, which comes out at −5.87 eV, so neither is given as a value.", "The highest energy at which K 3p holds most of the states is −13.13 eV, and the next band begins 0.55 eV above that.", "The rest of the states lies in shells that aren't named, such as most elements' outer s, or in no orbital, as between the atoms. At the conduction-band bottom it is so large that the named shells are a poor description. Most metals' empty p shells aren't projected on, so their neighbours' counts and shares take in part of that weight."]}, "run_times": {"this_property": ["Our DFT code, r²SCAN+rVV10 single point with density of states (16 atoms, 5×5×5 k-mesh, 11×11×11 k-mesh for the density of states): 2.2 min on 16 vCPUs (Intel Xeon)."]}}